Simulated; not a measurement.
{"formula": "CaBr2·6H2O", "space_group": "P321", "property": "second-order optical susceptibility", "method": {"name": "r²SCAN perturbation theory to third order, for the electrons at low frequency with the ions held, on the structure from r²SCAN+rVV10", "program": "The DFT code, with our own scripts for the figures over directions", "known_error": "In our tests on 17 crystals with gaps over 1.5 eV in r²SCAN, a main entry was typically 15% from the one measured with infrared light and at worst 3 times it, in NaNO₂, and small entries were far rougher."}, "notes": ["The response has local fields but no excitons, and keeps r²SCAN's own gap, which is about 4.6 eV on its k-mesh, though a mesh can miss the band edges.", "d is half of χ⁽²⁾, in Voigt's notation with x along a and z along c. Symmetry, and Kleinman's at low frequency, gives the entries that aren't listed, and all change sign in the inverted crystal.", "A powder's d is Kurtz and Perry's root mean square over orientations, which ignores phase matching. The largest d is a size, without its sign.", "Miller's ratio is the powder's d over the cube of the mean linear susceptibility.", "The groups that contain hydrogen are held in one orientation here. In a real crystal such groups often turn or are disordered, which can average their share of the effect away.", "The remaining notes are on the crystal's structure and ground state.", "The gap in r²SCAN+rVV10 is typically 20 to 30% too narrow, by our tests."], "structure": {"cell": {"a": 8.053, "c": 3.903}, "sites": [["Ca", "1a", 0, 0, 0], ["O", "3e", 0.3015, 0, 0], ["O", "3f", 0.7952, 0, 0.5], ["H", "6g", 0.0968, 0.4229, 0.0984], ["H", "6g", 0.1097, 0.7759, 0.5286], ["Br", "2d", "1/3", "2/3", 0.4447]], "relaxed_in": "r²SCAN+rVV10", "starting_structure": "a measured one from the Crystallography Open Database"}, "values": {"powder_d_pm_per_V": 0.16, "largest_d_with_pump_and_harmonic_polarised_alike_pm_per_V": 0.23, "light_polarised_for_that_d": "along a", "d_pm_per_V": {"d11": 0.23}, "refractive_indices_for_light_polarised": {"across c": 1.62, "along c": 1.574}, "miller_ratio_pm_per_V": 0.041}, "ground_state": {"method": "r²SCAN+rVV10", "program": "dft", "energy_above_hull_meV_per_atom": 0, "magnetic_order": "none"}, "notes_on_the_results": {"notes": ["The remaining notes are on the crystal's structure and ground state.", "Its volume ends 5% smaller than in the measured structure from which it began. The calculation leaves out thermal and zero-point expansion."]}, "run_times": {"this_property": ["r²SCAN DFPT Raman tensors and χ⁽²⁾ with their ground state (21 atoms, 16 k-points, 128-point k-mesh for the density and further k-points of its own for the field's response): 28 s on 16 vCPUs (AMD EPYC)."]}}